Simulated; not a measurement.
{"formula": "TlBiS2", "space_group": "R-3m", "property": "phonon spectrum", "method": {"name": "harmonic phonons by finite displacements in r²SCAN+rVV10", "program": "The DFT code for the forces and phonopy 4.13 for the interpolation, with our own scripts for the force constants and sums", "known_error": "In our tests of r²SCAN on insulators without moments, the highest optical frequency at Γ, without any longitudinal shift, was typically 1.3% from the measured one (91 crystals) and the entropy at 298 K 1.2% (62), with nine in ten within about 6 and 4%, but one soft polar mode was 30% too low."}, "notes": ["The force constants are from frozen waves at 8 distinct wavevectors, on a superlattice that is at least 16 Å across.", "The LO–TO splitting is from Born charges and ε∞ found by perturbation theory with r²SCAN.", "The sums over the modes are given whether or not the crystal survives to each temperature, and leave out anharmonicity and thermal expansion.", "An instability between the calculated wavevectors could be missed, as could a weak one to a uniform strain.", "The Debye temperature is that of a Debye spectrum with the same mean frequency, and can lie far from the usual one, which rests on the sound waves.", "The dispersion's lines are in the reciprocal axes of the conventional cell, and run from Γ up to the wave that doubles the primitive cell. A point with * is interpolated, which is least sure for the lowest branches, and can make a real mode imaginary. At ζ = 0 the longitudinal modes have their shift for that direction.", "Wavevectors q are in the reciprocal axes of the conventional cell.", "The vibrations are calculated without spin–orbit coupling, which can shift them with such heavy atoms.", "The remaining notes are on the crystal's structure and ground state.", "The ground state's two gaps alone don't show whether spin–orbit coupling has inverted the bands.", "Without spin–orbit coupling, the gap in r²SCAN+rVV10 of a compound of Pb, Bi or Po can be far wider than the real one, as it is in PbTe and Bi₂Te₃.", "With spin–orbit coupling a gap in r²SCAN+rVV10 is usually too narrow, unless the bands are inverted, so it needn't be nearer the real one than the gap without."], "values": {"has_imaginary_modes": false, "highest_frequency_cm-1": 249, "optical_frequencies_at_gamma_cm-1": [42, 42, 57, 87, 87, 176, 214, 214, 246], "frequencies_at_zone_boundary_cm-1": {"q = (0, 0, 3/2)": [30, 30, 33, 33, 59, 67, 122, 122, 209, 209, 248, 248], "q = (0, 1/2, 1)": [35, 37, 43, 47, 56, 90, 104, 123, 145, 207, 208, 246], "q = (1/2, 0, 1/2)": [38, 41, 49, 53, 54, 101, 134, 163, 182, 197, 199, 237]}, "dispersion_cm-1": {"(ζ, 0, 0)": {"ζ = 0": [0, 0, 0, 42, 42, 57, 87, 176, 214, 214, 235, 246], "ζ = 3/8*": [37, 41, 44, 49, 64, 94, 127, 128, 195, 198, 202, 243], "ζ = 3/4": [20, 30, 39, 44, 63, 83, 106, 134, 170, 205, 218, 241], "ζ = 9/8*": [28, 32, 36, 40, 51, 70, 126, 148, 195, 201, 239, 244], "ζ = 3/2": [35, 37, 43, 47, 56, 90, 104, 123, 145, 207, 208, 246]}, "(ζ, ζ, 0)": {"ζ = 0": [0, 0, 0, 42, 42, 57, 87, 176, 214, 214, 235, 246], "ζ = 1/6*": [30, 38, 45, 46, 66, 84, 140, 143, 166, 198, 224, 243], "ζ = 1/4": [34, 40, 47, 52, 70, 101, 104, 139, 147, 200, 210, 238], "ζ = 1/3*": [40, 43, 46, 52, 93, 93, 109, 158, 167, 189, 206, 239], "ζ = 1/2": [35, 37, 43, 47, 56, 90, 104, 123, 145, 207, 208, 246]}, "(0, 0, ζ)": {"ζ = 0": [0, 0, 0, 42, 42, 87, 87, 92, 214, 214, 241, 246], "ζ = 3/8*": [11, 11, 17, 41, 41, 90, 93, 93, 213, 213, 242, 247], "ζ = 3/4*": [20, 20, 33, 39, 39, 84, 105, 105, 212, 212, 244, 248], "ζ = 9/8*": [26, 26, 36, 36, 49, 75, 117, 117, 210, 210, 246, 248], "ζ = 3/2": [30, 30, 33, 33, 59, 67, 122, 122, 209, 209, 248, 248]}}, "density_of_states": {"bin_width_cm-1": 20, "percent_of_modes": [0, 17, 18, 8, 7, 3, 8, 5, 6, 8, 9, 5, 5]}, "mean_frequency_cm-1": 118, "mean_frequency_by_element_cm-1": {"Tl": 43, "Bi": 73, "S": 177}, "debye_temperature_of_the_mean_frequency_K": 226, "widest_gap_cm-1": 0, "zero_point_energy_meV_per_atom": 21.9, "vibrational_free_energy_meV_per_atom": {"50 K": 20, "100 K": 12, "200 K": -18, "298 K": -60, "600 K": -231, "1000 K": -518}, "vibrational_entropy_J_per_K_mol_atoms": {"50 K": 10.0, "100 K": 21.0, "200 K": 35.8, "298 K": 45.2, "600 K": 62.4, "1000 K": 75.0}, "isochoric_heat_capacity_J_per_K_mol_atoms": {"50 K": 12.5, "100 K": 19.1, "200 K": 23.1, "298 K": 24.1, "600 K": 24.7, "1000 K": 24.9}, "isochoric_specific_heat_at_298_K_J_per_g_K": 0.202, "mean_on_site_force_constant_N_per_m": {"Tl": 26, "Bi": 85, "S": 64}, "rms_displacement_along_one_axis_at_298_K_Å": {"Tl": 0.152, "Bi": 0.11, "S": 0.114}, "rms_displacement_along_one_axis_at_0_K_Å": {"Tl": 0.045, "Bi": 0.037, "S": 0.058}, "rms_displacement_by_axis_at_298_K_Å": {"Tl": {"c": 0.152, "perpendicular to c": 0.152}, "Bi": {"c": 0.117, "perpendicular to c": 0.107}, "S": {"c": 0.115, "perpendicular to c": 0.113}}}, "structure": {"cell": {"a": 4.095, "c": 22.098}, "sites": [["Tl", "3a", 0, 0, 0], ["Bi", "3b", 0, 0, 0.5], ["S", "6c", 0, 0, 0.2376]], "relaxed_in": "r²SCAN+rVV10", "starting_structure": "a measured one from the Crystallography Open Database"}, "ground_state": {"method": "r²SCAN+rVV10", "program": "dft", "energy_above_hull_meV_per_atom": 0, "magnetic_order": "none"}, "notes_on_the_results": {"notes": ["The optical frequencies at Γ are without the shift of the longitudinal modes, which takes none above the highest.", "The zone's boundary is listed only where a wave doubles the cell. The softest mode there has 92% of its kinetic energy on Bi, and moves the atoms mostly perpendicular to c. Bi moves furthest.", "The spectrum has no gap wider than 6 cm⁻¹."]}, "run_times": {"this_property": ["r²SCAN+rVV10 single point (4 atoms, 512 k-points): 7 s on 4 vCPUs (AMD EPYC).", "r²SCAN+rVV10 single point, 33 runs: from 8 s (4 atoms, 512 k-points) to 43 s (16 atoms, 128 k-points) on 16 vCPUs (AMD EPYC), summing to 11 min.", "r²SCAN DFPT permittivity and Born charges with their ground state (4 atoms, 392 k-points, further k-points of its own for the field's response): 15 s on 16 vCPUs (AMD EPYC).", "phonopy, phonon spectrum and thermal properties from given force constants (4 atoms): 2 s on 4 vCPUs (Intel Xeon).", "phonopy, phonon density of states from given force constants (4 atoms): 1 s on 4 vCPUs (Intel Xeon).", "phonopy, phonon dispersion from given force constants (4 atoms): 1 s on 4 vCPUs (Intel Xeon).", "Together these used 3.1 vCPU-hours."]}}